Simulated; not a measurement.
{"formula": "LaCrGe3", "space_group": "P6_3/mmc", "property": "surface energy and work function", "of": {"face": "(1 0 -1 1)", "terminations": ["2 Ge, with Cr at 0.23 Å beneath it as cut", "Ge, with La at 0.23 Å beneath it as cut"]}, "method": {"name": "r²SCAN on a slab", "program": "dft", "known_error": "In our r²SCAN tests on four faces of Fe and Ni, work functions were 0.25 to 1.0 eV too low, and Fe's mean surface energy matched measurement; other magnets' are untested."}, "notes": ["Those differ slightly, which adds to the error of any difference between the runs, and can by itself fail a check.", "The slab was started in the crystal's magnetic order, and no other was tried at the face.", "The surface stress is rough: in our test on one face of a metal, it went from 0.8 to 1.9 N/m with the mesh and the thickness.", "The moments are sizes, for each element's outermost atoms, however deep those lie. Each is within a sphere whose radius is about 0.4 of its atom's shortest bond, so a change in that bond at the face changes the value by that alone.", "The cut breaks 20.1 La–Ge (3.11 to 3.32 Å), 6.0 Cr–Ge (2.57 Å), 4.0 Ge–Ge (2.55 Å) and 2.0 Cr–Cr (3.00 Å) bonds per nm², for the two new faces together.", "The slab's two sides differ, so its energy and stress are their means, and any pair of numbers is in the order of the terminations.", "The slab is bare and stoichiometric. A learned potential (PET-OMat) chose its cut and starting positions, from which r²SCAN relaxed it, with its middle held. A reconstruction may have been missed, and no other thickness was tried.", "The remaining notes are on the crystal's structure and ground state.", "r²SCAN puts the magnetic metals Cr, Fe and Co too low in energy beside many of their compounds, so one that has been made can seem unstable, most of all where that element is among its competing phases.", "r²SCAN can give a metal moments that are too large, or that the real one lacks, and can choose the wrong order."], "caution": "The crystal's structure or ground state is in some doubt; see the notes after the results.", "values": {"mean_surface_energy_J_per_m2": 1.07, "work_function_eV": [4.8, 3.45], "mean_tensile_surface_stress_averaged_over_directions_N_per_m": 1.0, "outer_atoms_move_out_from_slab_middle_A": [{"Ge": -0.01}, {"Ge": 0.01}], "moment_within_spheres_of_topmost_atoms_μB": [{"Cr": 3.0}, {"Cr": 3.32}], "their_moment_within_spheres_in_the_crystal_μB": [{"Cr": 2.78}, {"Cr": 2.78}]}, "structure": {"cell": {"a": 6.2, "c": 5.946}, "sites": [["La", "2c", "1/3", "2/3", 0.25], ["Cr", "2a", 0, 0, 0], ["Ge", "6h", 0.8045, 0.609, 0.25]], "relaxed_in": "r²SCAN", "starting_structure": "a measured one from the Crystallography Open Database", "slab": {"atoms": 60, "thickness_A": 12.0, "surface_cell": {"a": 6.2, "b": 16.02, "gamma": 90.0}}}, "ground_state": {"method": "r²SCAN", "program": "dft", "energy_above_hull_meV_per_atom": 4, "magnetic_order": "antiferromagnetic"}, "notes_on_the_results": {"notes": ["Another cut of this face gives 1.11 J/m², as the mean of its two sides.", "Another cut of this face gives 1.04 J/m².", "The remaining notes are on the crystal's structure and ground state.", "In its magnetic order, a distortion shifts atoms by up to 0.01 Å, which is averaged out in the structure that is given."]}, "run_times": {"this_property": ["The learned potential PET-OMat, first guess at the structure, which DFT may not use (20 atoms): 10 s on 4 vCPUs (AMD EPYC).", "The learned potential PET-OMat, screening and relaxations of candidate slabs, 4 runs: from 28 s (at most 96 atoms, 1 face) to 1.7 min (at most 96 atoms, 6 faces) on 16 vCPUs, summing to 4.5 min.", "r²SCAN relaxation in a fixed cell, 5 runs (spin-polarised, cell with vacuum): from 63 s (20 atoms, 36 k-points, 5 steps) to 12 min (60 atoms, 18 k-points, 9 steps) on 16 vCPUs (AMD EPYC), summing to 26 min.", "r²SCAN single point, 8 runs (spin-polarised): from 46 s (20 atoms, 486 k-points) to 6.7 min (60 atoms, 36 k-points, cell with vacuum) on 16 vCPUs (AMD EPYC), summing to 25 min.", "r²SCAN single point, 2 runs (60 atoms, 36 k-points, spin-polarised, cell with vacuum): 2.9 to 4.0 min each on 32 vCPUs (AMD EPYC).", "r²SCAN relaxation in a fixed cell, with its SCF unconverged (40 atoms, 24 k-points, spin-polarised, cell with vacuum, 5 steps): 89 min on 16 vCPUs (AMD EPYC).", "r²SCAN relaxation in a fixed cell (40 atoms, 24 k-points, spin-polarised, cell with vacuum, 8 steps): 2.7 h on 32 vCPUs (AMD EPYC).", "Together these used 127 vCPU-hours.", "These runs were for 6 cuts of its faces together."]}}